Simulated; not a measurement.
{"formula": "Ag3WO3F3", "space_group": "R3", "property": "orbital make-up of the electronic states", "method": {"name": "r²SCAN, with Löwdin's projections of the states", "program": "our DFT code", "known_error": "In our tests on 61 crystals, our DFT code and VASP agreed within 0.05 eV on a centre and 1 point on a share nine times in ten, but another choice of orbitals often changes a share by 10 to 60% of itself, and typically moves a centre by 0.1 eV, or by 0.3 for an early metal's d and 0.7 for a metal's p."}, "notes": ["Our DFT code projects the states on free atoms' orbitals, made orthogonal by Löwdin's method, and our own script averages over energy, so counts and shares are approximate.", "A shell's centre is the mean energy of the middle 80% of its filled states, over all its element's atoms, and its marks are the means around their 10% and 90% points. Its count includes its share of the bonds, so a formally empty shell has one too.", "What a shell has below the lowest energy that is counted, as in the 2s bands of N, O and F, is left out, so its count can be short.", "Energies are from the valence-band top, and states are counted down to −12 eV. A shell may have gaps between its marks, so its centre is a mean and needn't be a level. Weight in a distant band can pull a mark far out, and the centre too.", "The shares of the highest filled and the lowest empty state are means over any states that are degenerate with them. Those within 0.3 eV can differ, since a flatter band nearby can outweigh that state.", "These states are calculated without spin–orbit coupling, which would split W 5d.", "The remaining notes are on the crystal's structure and ground state.", "r²SCAN puts Cu's and Ag's filled d levels too high, so such a compound's gap is typically 0.8 to 1.5 eV too narrow, and can close."], "caution": "Some of these results are doubtful; see the notes after them.", "structure": {"cell": {"a": 5.949, "c": 13.728}, "sites": [["Ag", "3a", 0, 0, 0], ["Ag", "3a", 0, 0, 0.2253], ["Ag", "3a", 0, 0, 0.4865], ["W", "3a", 0, 0, 0.7554], ["O", "9b", 0.0261, 0.2817, 0.8123], ["F", "9b", 0.0957, 0.6925, 0.3183]], "relaxed_in": "r²SCAN", "starting_structure": "a calculated one, made by putting other elements into a structure from the Materials Project or the Crystallography Open Database and relaxing it with the learned potential PET-OMat"}, "values": {"filled_shells": {"Ag 4d": {"electrons_per_atom": 9.9, "centre_eV": -1.36, "lower_mark_eV": -3.3, "upper_mark_eV": -0.5}, "W 5d": {"electrons_per_atom": 3.1, "centre_eV": -5.17, "lower_mark_eV": -6.2, "upper_mark_eV": -1.7}, "O 2p": {"electrons_per_atom": 4.8, "centre_eV": -3.45, "lower_mark_eV": -5.8, "upper_mark_eV": -0.7}, "F 2p": {"electrons_per_atom": 5.6, "centre_eV": -4.52, "lower_mark_eV": -6.1, "upper_mark_eV": -2.4}}, "shares_within_0.3_eV_of_the_valence_band_top_percent": {"Ag 4d": 65, "O 2p": 28, "F 2p": 4, "W 5d": 1, "the rest": 2}, "shares_within_0.3_eV_of_the_conduction_band_bottom_percent": {"O 2p": 6, "W 5d": 5, "Ag 4d": 3, "F 2p": 2, "the rest": 84}, "shares_of_the_highest_filled_state_percent": {"Ag 4d": 61, "O 2p": 35, "F 2p": 3, "the rest": 1}, "shares_of_the_lowest_empty_state_percent": {"O 2p": 5, "Ag 4d": 3, "W 5d": 2, "F 2p": 1, "the rest": 89}}, "ground_state": {"method": "r²SCAN", "program": "our DFT code", "energy_above_hull_meV_per_atom": 0, "magnetic_order": "none"}, "notes_on_the_results": {"notes": ["The rest of the states lies in shells that aren't named, such as most elements' outer s, or in no orbital, as between the atoms. At the conduction-band bottom it is so large that the named shells are a poor description. Most metals' empty p shells aren't projected on, so their neighbours' counts and shares take in part of that weight.", "The remaining notes are on the crystal's structure and ground state.", "The crystal's relaxation moved far from the starting structure."]}, "run_times": {"this_property": ["Our DFT code, r²SCAN single point with density of states (10 atoms, 5×5×5 k-mesh, 12×12×12 k-mesh for the density of states): 20 s on 16 vCPUs (AMD EPYC)."]}}